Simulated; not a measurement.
{"material": "amorphous Si₉₅La₅ oxynitride with 79% N", "family": "silicate glasses and oxynitrides", "design": {"base": "Si", "second": "La", "second_percent": 5, "third": null, "third_percent": 0, "fourth": null, "fourth_percent": 0, "nitrogen": 79}, "nominal_atomic_percent": {"La": 2.07, "N": 46.3, "O": 12.31, "Si": 39.32}, "method": "One cell of this glass, which learned potentials quenched from the melt and DFT then relaxed. One cell's values scatter about the glass's. Springs kept the hot anions from pairing. So fast a quench leaves more disorder than a real glass has, and the composition may really crystallise or unmix. VASP then calculated the cells in r²SCAN+rVV10 at one k-point, without spin. A cell counts as relaxed if no force is over 0.15 eV/Å. A learned potential proposes how the ions follow a strain or a field, and directions in which it slides are pinned. That can leave one cell's modulus a fifth too high. The moduli are Voigt's averages, an upper bound. Neighbours are counted within 1.32 times the cation's usual distance to its three nearest anions, and their means are over the cations. The mean bond length averages each kind of bond's median. The formation energy is from the elements' crystals and molecules, whose runs had their own cutoff and k-meshes, with no correction. The electrons' responses are plain r²SCAN's. The spectrum is of independent electrons on a finer mesh, with the empty bands raised by HSE06's shift. Tauc's line is fitted where α is 30,000 to 200,000 per cm, and no gap is given where it ends well below the cells' lowest transitions. The index is at 633 nm, from ε∞ in a finite field, with that spectrum's dispersion.", "check_against_measurements": {"summary": "Against measurements on dense films and bulk glasses of oxides and oxynitrides, this method's mean error, and its root-mean-square error in a change, were: density 1% low and 5% (45 cases); Young's modulus 18% low and 21% (29 cases); index 1% high and 3% (34 cases); dielectric constant κ 3% low and 37% (76 cases); Tauc gap 13% low and 23% (31 cases, and 1 with no value). Over amorphous materials of all sorts, they were 1% high and 2% for 50 bond lengths, and 1% high and 13% for 53 coordination numbers. No formation energy or thermal conductivity was compared.", "properties": {"density": {"bar": "met", "least_change_taken_as_resolved": "12%"}, "Young's modulus": {"bar": "missed, with an error in a change of 21% (23% among films), against a bar of 11% and 64% for predicting no change", "least_change_taken_as_resolved": "26%"}, "refractive index": {"bar": "missed, with an error in a change of 4.1% among films, against a bar of 3.5% and 19% for predicting no change", "least_change_taken_as_resolved": "7%"}, "dielectric constant κ": {"bar": "missed, with an error in a change of 37% (45% among films), against a bar of 15% and 90% for predicting no change", "least_change_taken_as_resolved": "45%"}, "Tauc gap": {"bar": "missed, with an error in a change of 23%, against a bar of 9% and 39% for predicting no change", "least_change_taken_as_resolved": "26%"}, "mean bond length": {"bar": "missed, with an error in a change of 2.7% among films, against a bar of 2% and 22% for predicting no change", "least_change_taken_as_resolved": "4%"}, "mean coordination number": {"bar": "missed, with an error in a change of 13% (15% among films), against a bar of 10% and 69% for predicting no change", "least_change_taken_as_resolved": "17%"}}}, "atoms_in_the_cell": {"La": 2, "N": 48, "O": 13, "Si": 41}, "density_g_per_cm3": 3.218, "youngs_modulus_gpa": 219.093, "mean_coordination": 4.186, "mean_bond_length_angstrom": 1.792, "formation_energy_ev_per_atom": -1.492, "static_dielectric_constant": 8.432, "refractive_index": 1.964, "tauc_gap_ev": 4.996, "bulk_modulus_gpa": 148.751, "shear_modulus_gpa": 87.321, "electronic_dielectric_constant": 3.769, "hse06_gap_between_levels_at_gamma_ev": 4.52, "failures": [], "structure_from_the_learned_potential": {"cubic_cell_side_angstrom": 10.611, "positions_angstrom": {"La": [[9.717, 9.019, 0.508], [9.298, 8.991, 7.397]], "N": [[8.819, 9.536, 2.554], [7.567, 1.818, 6.198], [7.501, 0.451, 0.483], [9.64, 0.534, 4.552], [1.143, 9.749, 7.958], [5.668, 3.496, 3.999], [6.765, 5.604, 8.964], [2.431, 6.896, 5.94], [5.362, 2.165, 1.715], [9.65, 0.155, 9.337], [0.159, 8.535, 4.61], [4.795, 7.487, 2.197], [7.235, 4.339, 0.861], [5.634, 10.48, 6.281], [10.393, 6.849, 7.138], [0.463, 5.455, 4.635], [7.231, 1.152, 3.449], [2.357, 3.977, 6.269], [2.648, 8.419, 10.386], [8.336, 3.881, 4.434], [4.7, 1.087, 10.006], [0.485, 4.436, 8.588], [5.134, 8.114, 4.851], [4.643, 6.732, 10.215], [6.904, 4.781, 6.217], [4.55, 4.804, 1.86], [2.914, 2.923, 8.767], [7.875, 9.577, 5.257], [4.314, 1.107, 4.076], [0.634, 1.909, 7.919], [5.523, 9.124, 10.463], [4.282, 5.65, 4.528], [3.753, 10.173, 1.523], [2.722, 1.874, 1.658], [2.786, 3.41, 3.74], [3.083, 9.57, 5.774], [0.205, 3.078, 4.092], [8.65, 2.81, 9.318], [1.588, 0.577, 3.847], [4.583, 5.633, 7.477], [6.831, 6.016, 3.392], [9.069, 5.596, 9.639], [2.67, 5.441, 9.547], [6.825, 7.627, 6.954], [5.012, 3.855, 9.953], [3.12, 1.053, 6.883], [1.438, 0.414, 10.484], [7.037, 0.434, 8.642]], "O": [[9.408, 3.701, 6.892], [10.557, 1.529, 1.938], [6.189, 9.707, 2.415], [0.505, 6.98, 9.855], [8.326, 8.198, 9.382], [2.678, 8.351, 3.645], [1.154, 9.317, 1.947], [9.3, 5.301, 2.484], [3.91, 9.08, 8.215], [2.401, 6.368, 1.331], [5.415, 2.336, 7.694], [1.061, 3.225, 0.159], [7.735, 6.937, 0.893]], "Si": [[6.344, 6.026, 7.292], [9.802, 4.501, 3.861], [10.418, 5.994, 8.633], [4.221, 8.358, 9.646], [5.724, 1.926, 3.386], [4.52, 2.499, 9.055], [8.322, 1.105, 9.644], [1.211, 1.803, 0.912], [6.816, 4.673, 4.48], [3.397, 8.096, 5.099], [0.098, 1.449, 3.621], [2.026, 6.799, 10.4], [7.784, 5.645, 1.933], [3.426, 5.465, 6.19], [6.378, 1.105, 7.223], [8.057, 3.486, 6.088], [5.583, 3.754, 0.961], [1.815, 3.994, 9.517], [1.503, 4.013, 4.73], [2.682, 9.935, 7.381], [5.05, 9.032, 1.546], [7.525, 10.595, 2.185], [5.344, 6.868, 3.712], [4.215, 4.29, 3.495], [7.988, 0.743, 4.923], [2.266, 9.748, 0.757], [4.13, 1.182, 1.02], [4.095, 0.345, 5.617], [6.108, 0.05, 10.027], [2.248, 2.465, 7.278], [4.415, 5.369, 9.197], [4.059, 6.316, 1.234], [0.674, 6.863, 5.656], [9.308, 9.43, 4.178], [10.081, 3.131, 8.239], [7.902, 4.342, 9.797], [0.643, 0.431, 8.882], [1.444, 9.396, 3.636], [2.838, 1.697, 3.373], [6.338, 8.845, 5.895], [7.804, 6.753, 9.818]]}}, "structure_relaxed_by_dft": {"cubic_cell_side_angstrom": 10.603, "positions_angstrom": {"La": [[9.726, 8.998, 0.501], [9.282, 9.003, 7.393]], "N": [[8.821, 9.526, 2.545], [7.566, 1.821, 6.201], [7.497, 0.455, 0.483], [9.628, 0.533, 4.545], [1.147, 9.729, 7.955], [5.664, 3.494, 3.994], [6.688, 5.601, 8.978], [2.424, 6.891, 5.929], [5.355, 2.158, 1.711], [9.642, 0.141, 9.311], [0.158, 8.524, 4.609], [4.793, 7.48, 2.198], [7.227, 4.335, 0.869], [5.634, 10.474, 6.267], [10.383, 6.86, 7.134], [0.46, 5.45, 4.635], [7.229, 1.155, 3.445], [2.349, 3.983, 6.271], [2.641, 8.413, 10.381], [8.339, 3.873, 4.43], [4.691, 1.079, 9.995], [0.483, 4.439, 8.595], [5.14, 8.107, 4.848], [4.635, 6.74, 10.223], [6.913, 4.79, 6.21], [4.543, 4.794, 1.863], [2.911, 2.92, 8.759], [7.874, 9.564, 5.259], [4.313, 1.105, 4.069], [0.63, 1.907, 7.913], [5.519, 9.116, 10.463], [4.283, 5.656, 4.531], [3.744, 10.16, 1.525], [2.715, 1.872, 1.661], [2.788, 3.407, 3.752], [3.086, 9.558, 5.764], [0.213, 3.075, 4.094], [8.638, 2.803, 9.309], [1.585, 0.571, 3.847], [4.583, 5.632, 7.459], [6.836, 6.01, 3.383], [9.022, 5.591, 9.575], [2.699, 5.439, 9.533], [6.819, 7.627, 6.956], [5.025, 3.837, 9.95], [3.095, 1.052, 6.857], [1.425, 0.411, 10.482], [7.031, 0.429, 8.631]], "O": [[9.404, 3.709, 6.891], [10.545, 1.541, 1.942], [6.188, 9.705, 2.414], [0.498, 6.964, 9.86], [8.314, 8.196, 9.364], [2.681, 8.335, 3.635], [1.147, 9.301, 1.953], [9.303, 5.288, 2.477], [3.91, 9.073, 8.21], [2.388, 6.363, 1.334], [5.397, 2.328, 7.68], [1.058, 3.226, 0.154], [7.755, 6.932, 0.888]], "Si": [[6.331, 6.025, 7.28], [9.802, 4.49, 3.853], [10.402, 5.991, 8.622], [4.215, 8.355, 9.644], [5.72, 1.924, 3.38], [4.512, 2.495, 9.05], [8.319, 1.092, 9.637], [1.208, 1.806, 0.911], [6.816, 4.666, 4.472], [3.4, 8.082, 5.091], [0.098, 1.45, 3.62], [2.036, 6.786, 10.383], [7.784, 5.636, 1.929], [3.415, 5.466, 6.191], [6.371, 1.104, 7.213], [8.059, 3.49, 6.086], [5.58, 3.742, 0.969], [1.826, 4.004, 9.511], [1.501, 4.015, 4.734], [2.683, 9.926, 7.369], [5.044, 9.025, 1.553], [7.528, 10.587, 2.182], [5.347, 6.863, 3.707], [4.211, 4.292, 3.5], [7.979, 0.748, 4.923], [2.26, 9.74, 0.76], [4.118, 1.178, 1.018], [4.092, 0.345, 5.607], [6.101, 0.046, 10.019], [2.239, 2.469, 7.274], [4.483, 5.374, 9.189], [4.051, 6.306, 1.24], [0.667, 6.869, 5.651], [9.304, 9.424, 4.171], [10.076, 3.133, 8.239], [7.88, 4.326, 9.798], [0.646, 0.427, 8.872], [1.45, 9.383, 3.642], [2.835, 1.696, 3.377], [6.335, 8.841, 5.889], [7.772, 6.755, 9.8]]}}, "run_times": ["melt and quench on the learned potential PET-MAD-S 1.6 (with VASP's single points, to correct its pressure), 6 runs (99 to 104 atoms): 6,008 to 6,578 s each on 4 vCPUs (AMD EPYC).", "r²SCAN+rVV10 relaxation in VASP, 6 runs (99 to 104 atoms): 355 to 676 s each on 16 vCPUs (AMD EPYC).", "r²SCAN response to a field in VASP, 4 runs (99 to 104 atoms): 1,118 to 1,531 s each on 16 vCPUs (AMD EPYC).", "r²SCAN+rVV10 force constants in VASP, 4 runs (99 to 104 atoms): 420 to 1,091 s each on 16 vCPUs (AMD EPYC).", "r²SCAN+rVV10 elastic constants in VASP, 6 runs (99 to 104 atoms): 657 to 1,403 s each on 16 vCPUs (AMD EPYC).", "HSE06 levels in VASP, 4 runs (99 to 104 atoms): 90 to 157 s each on 16 vCPUs (AMD EPYC, Intel Xeon).", "r²SCAN optical spectrum in VASP, 4 runs (99 to 104 atoms): 528 to 773 s each on 16 vCPUs (AMD EPYC)."]}